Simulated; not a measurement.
{"formula": "BaSr2MgSi2O8", "space_group": "P-3m1", "property": "surface energy and band edges", "of": {"face": "(1 0 -1 0)", "termination": "half a plane of BaMg, with 2 O at 0.83 Å and SrSiO2 at 1.61 Å beneath it as cut"}, "method": {"name": "r²SCAN on a slab, with HSE06 for the band edges that are marked so", "program": "dft", "known_error": "In our tests on ten faces, ionisation energies were on average 0.4 eV off in HSE06 and 0.8 in r²SCAN, and up to 1.1 and 1.7 too low (MgO), and seven faces' affinities 0.3 and 0.4 eV off on average, and up to 0.9 and 1.2; the surface energy is untested."}, "notes": ["The band edges are the crystal's own, and leave out the face's states in the gap.", "The cut leaves half of one plane on each side, and a face that ends in a whole plane can have very different values.", "The cut breaks 15.6 Ba–O (2.81 to 3.17 Å), 10.4 Sr–O (2.75 Å) and 7.8 Mg–O (2.08 Å) bonds per nm², for the two new faces together.", "The slab is bare and stoichiometric. A learned potential (PET-OMat) chose its cut and starting positions, from which r²SCAN relaxed it, with its middle held. A reconstruction may have been missed.", "The remaining notes are on the crystal's structure and ground state.", "The gap in r²SCAN is typically 20 to 30% too narrow, by our tests."], "structure": {"cell": {"a": 5.495, "c": 7.02}, "sites": [["Ba", "1a", 0, 0, 0], ["Sr", "2d", "1/3", "2/3", 0.3381], ["Mg", "1b", 0, 0, 0.5], ["Si", "2d", "1/3", "2/3", 0.7706], ["O", "2d", "1/3", "2/3", 0.9988], ["O", "6i", 0.1751, 0.8249, 0.6771]], "relaxed_in": "r²SCAN", "starting_structure": "a calculated one from the Materials Project", "slab": {"atoms": 140, "thickness_A": 23.8, "surface_cell": {"a": 7.02, "b": 10.99, "gamma": 90.0}}}, "values": {"surface_energy_J_per_m2": 1.21, "ionisation_energy_eV": 4.32, "electron_affinity_eV": -1.43, "ionisation_energy_hse06_eV": 5.04, "electron_affinity_hse06_eV": -1.62, "filled_surface_states_above_valence_top_eV": 0.18, "tensile_surface_stress_averaged_over_directions_N_per_m": -0.3, "outer_atoms_move_out_from_slab_middle_A": {"Mg": -0.42, "Ba": -0.34}}, "ground_state": {"method": "r²SCAN", "program": "dft", "energy_above_hull_meV_per_atom": 0, "magnetic_order": "none"}, "notes_on_the_results": {"notes": ["The slab's lowest empty level lies 2.1 eV below the crystal's conduction band. It isn't counted as a state of the face, since it is bound by under 0.7 eV, if at all, and so probably spreads into the vacuum."]}, "run_times": {"this_property": ["The learned potential PET-OMat, first guess at the structure, which DFT may not use (14 atoms): 7 s on 4 vCPUs (AMD EPYC).", "The learned potential PET-OMat, screening and relaxations of candidate slabs, 4 runs (at most 128 atoms): from 2.1 min (1 face) to 13 min (12 faces) on 16 vCPUs (AMD EPYC), summing to 21 min.", "r²SCAN relaxation in a fixed cell, 6 runs (6 k-points, cell with vacuum): from 31 s (56 atoms, 6 steps) to 1.7 min (140 atoms, 7 steps) on 16 vCPUs (AMD EPYC), summing to 5.1 min.", "r²SCAN single point, 8 runs (cell with vacuum): from 17 s (56 atoms, 9 k-points) to 76 s (140 atoms, 6 k-points) on 16 vCPUs (AMD EPYC), summing to 4.3 min.", "r²SCAN single point, 4 runs: from 8 s (14 atoms, 81 k-points) to 50 s (56 atoms, 4 k-points, cell with vacuum) on 4 vCPUs (AMD EPYC), summing to 1.8 min.", "r²SCAN single point with band energies, 3 runs (cell with vacuum): from 86 s (84 atoms, 9 k-points, bands at 17 k-points) to 3.9 min (140 atoms, 6 k-points, bands at 17 k-points) on 16 vCPUs (AMD EPYC), summing to 7.0 min.", "r²SCAN single point with band energies (14 atoms, 36 k-points, bands at 1 k-point): 8 s on 4 vCPUs (AMD EPYC).", "HSE06 single point (14 atoms, 36 k-points): 12 s on 16 vCPUs (AMD EPYC).", "HSE06 single point, 3 runs (cell with vacuum): from 11 min (56 atoms, 6 k-points) to 86 min (84 atoms, 4 k-points) on 16 vCPUs (AMD EPYC), summing to 1.9 h.", "Together these used 41 vCPU-hours.", "These runs were for 3 cuts of its faces together."]}}